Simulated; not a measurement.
{"title": "A matched pair for the selective deposition of HfO₂: HfCp(NMe₂)₃, with pyrrole as the inhibitor, on W(110) and on Si₃N₄", "precursor": "HfCp(NMe₂)₃ [(cyclopentadienyl)tris(dimethylamido)hafnium]", "inhibitor": "pyrrole", "co-reactant": "H₂O [water]", "series": ["Selective deposition: each precursor, after pyrrole, on two surfaces. The first is bare W(110), and the second is amorphous Si₃N₄ with 4.3 NH₂ and 4.3 NH per nm²", "Selective deposition: HfCp(NMe₂)₃ [(cyclopentadienyl)tris(dimethylamido)hafnium], after each inhibitor, on two surfaces. The first is bare W(110), and the second is amorphous Si₃N₄ with 4.3 NH₂ and 4.3 NH per nm²"], "method": "Plane-wave PAW DFT, on periodic slabs. Learned potentials quenched any glass and proposed the poses and paths, and r²SCAN+rVV10 refined the lowest, so it gives the structures, bond lengths and charges. The other functionals' energies are single points on those structures, with hybrids only where the slab has a gap. A lower pose or path may exist, and only a few sorts of first reaction were searched. On a layer those were up to three sorts at what is left of the surface, and one attack on the inhibitor.", "known_errors": "Such calculations failed our test of whether they predict a measured selectivity. A kinetic rule, which we fixed beforehand, turned their energies into a call of growth on one surface, on the other, or with no selectivity. It was right for 22 of 50 published cases (44%), where always saying “no selectivity” is right for 25. Of the 25 selective cases it got 6 and had 3 backwards, and it called 9 of the other 25 selective. Where all the functionals agreed it was right for 19 of 38. On 24 further cases it got 11, as does that same guess. This tests the slabs, the energies and that rule together, and says nothing of any one energy's accuracy. The simpler comparisons of rates that are given here weren't tested themselves, and neither they nor the methods' agreement should be read as a forecast of whether or where a film grows. Each surface is one small, ideal patch, which is taken to stay as it is. A rate is that of the most reactive site that was found, however scarce, so a face with few such sites can seem as reactive as one with many. Steps, grain boundaries, dirt, later reactions, the precursor's decomposition in the gas and the growth of nuclei are left out, so a ratio of first steps' rates isn't a film's selectivity. This method's transition states missed our check against measurements: r²SCAN+rVV10 put 18 of 19, mostly of small molecules on silicon and metals, lower against the gas than experiments do, and was off by 0.38 eV on average (76% of their mean size, or 3.7 decades in a rate at 250 °C), and rev-vdW-DF2 by 0.30 eV (59%). A second check judged r²SCAN+rVV10's mean errors by pass marks that we fixed beforehand. Its measurements are mostly of small molecules, and its desorptions mostly of weakly bound ones, near 200 K. The 55 free-energy barriers to desorption from metals were 22% off, mostly too high, which passes, but is no better than guessing one value for all (rev-vdW-DF2 was 30% off, mostly too low, and misses). Without Au and Ag r²SCAN+rVV10's error is 32%, which would miss. The 31 on bare oxides and graphite were 18% off, which passes (rev-vdW-DF2 was 29% off, and misses). The 20 prefactors of desorption were 1.5 decades off, mostly too high, which only just passes, but is no better than guessing one value for all. The 16 free-energy barriers to a first reaction on metals were 26% off, mostly too low, which misses (rev-vdW-DF2 was 26% off, mostly too low, and misses). The 14 free-energy barriers to a layer's decomposition on metals were 51% off, mostly too high, which misses, and is no better than guessing one value for all (rev-vdW-DF2 was 50% off, and misses). The worst was four times too high, in a perfect layer that left its fragments no free site, and 3 more layers gave no value. The 10 chances that a precursor reacts at a collision were 4.2 decades off, too high in 8, which misses, and is no better than guessing one value for all (rev-vdW-DF2 was 4.0 decades off, too high in 8, and misses). About half of those references are our estimates from the dose that saturates a face, whereas the calculation is for its best site. The 12 chances that H₂ or CH₄ reacts at a collision with a metal were 1.6 decades off, too high in 12, which passes (rev-vdW-DF2 was 1.0 decades off, too high in 10, and passes). The 43 full layers' densities were 27% off, which misses. On metals the outcome was right for 42 of 43 molecules that react on heating, and 18 of 27 that leave whole, which misses. Another 5 of its slowest cases hadn't ended. No rate was checked for a precursor of Mo, Ru or Hf, on a native oxide, or for any precursor on a layer. The Si₃N₄ slab isn't in its lowest form. The values here count from the slab as it was prepared, unless they say otherwise.", "definitions": "Energies are electronic ones, in eV, with no zero-point term. A binding energy, a top and a reaction energy count from the surface and the molecule apart, and are negative where they lie lower. A reaction's top is its highest saddle, or what stands in for one, and its products may lie higher still. Its barrier is that top above the whole molecule's bound state, as it's given. No barrier was searched between that state and the gas or a path's start, so the desorption barrier is taken as the binding's size. A reaction's values are those of the site where its path was followed, and its product may lie lower at another. A table of the fastest reaction's rates takes each method's own fastest at each temperature. But on a layer each reaction's way in from the gas was followed too, and gives the top where it's the harder step. A layer's loss counts from the intact layer, with any co-reactant apart. It's that of one of the better-held molecules, so a weaker one may go sooner, and the last ones later. A method that has no value for it is given r²SCAN+rVV10's in the fates. Those and the uptakes are a freshly dosed layer's, before any co-reactant. A star marks what is bound to the surface, and ·H a molecule or ligand that has taken up a hydrogen.", "rates": {"about": "Rates are by transition-state theory, from each named method's energies on r²SCAN+rVV10's structures, with a value for each temperature. The spread is the range of the methods' logarithms. rev-vdW-DF2 and optB88-vdW are close kin, so their agreement shows little. Gases are ideal, with their translation, rigid rotation, symmetry number and spin. Calculated vibrations are r²SCAN+rVV10's harmonic ones, of the whole molecule and of the surface's light atoms that it engages. A small imaginary one counts as real, and any under 50 cm⁻¹ is raised to that. Estimated vibrations come from a rule of ours, which turns a gas's rigid motions into soft vibrations and is fitted to calculated ones, so their prefactors are only typical ones. On 919 calculated states, most of them outside that fit, it misses the free energy's thermal part by 12% on average (about 13-fold in a rate at 280 °C), and by far more with bulky ligands, so it's shifted to match a like calculated state where there is one. For a bulky precursor that is bonded or reacting on an insulator's layer, that shift instead comes from fits of ours to how tightly its structure is held, made on about 4,000 calculated states. With each face left out in turn, they miss those states' thermal part by 5% on average (about threefold in a rate at 250 °C). They're less sure in the most crowded states, and at a top that is no saddle. On a conductor's layer the same fits are used, and are less sure, since they were made on insulators. They're corrected there by half of their mean miss on the clean face, for that precursor or else for others. Every site is taken to cover 0.2 nm², to match the calculated one, to ignore its neighbours and to trap each molecule that strikes it while it's empty. Desorption follows from that by detailed balance. “At once” marks a constant over kT/h, about 10¹³ s⁻¹, where this theory fails and no spread is given. A reaction's rate is how fast an unreacted site is converted for good, if that were its only reaction. A product can fall back until its by-product leaves, or until a further step uses it up, which is assumed to take a second. Only the time that a site spends unreacted is counted, so a rate can exceed that step's. A layer's group that leaves as a molecule counts as lost only once it's in the gas. An H atom that splits off an arriving molecule on a metal is assumed not to return. The rate includes the wait for a molecule, so it can't exceed the collisions, and methods that all reach that limit may still differ on the barrier. Tunnelling, other conformers and a weakly bound molecule's free gliding are left out, so the spread isn't the whole error. These are single steps on an ideal face, and not rates of growth.", "celsius": [150, 250, 350], "pressures_Pa": {"precursor": 10, "inhibitor": 100, "co-reactant": 100}}, "surfaces": {"W(110)": {"is": "bare W(110)", "work_function_eV": {"r²SCAN+rVV10": 4.99}}, "Si₃N₄": {"is": "amorphous Si₃N₄ with 4.3 NH₂ and 4.3 NH per nm²", "note": "This is one patch of 1.2 nm² of one glass, whose sites differ from each other and from other patches'. Its top has tetrahedra that share an edge, which may be unusually reactive.", "slab's_band_edges_from_the_vacuum_eV": {"r²SCAN+rVV10": {"highest_filled": -4.53, "lowest_empty": -0.76}, "HSE06-D3(BJ)": {"highest_filled": -5.15, "lowest_empty": -0.75}}}}, "precursor_on_the_clean_surfaces": {"W(110)": {"cell": "1.13 nm², 64 atoms before the gas, 3×3 k-points and 510 eV", "doubts": ["Some of these results are doubtful; see the notes after them."], "whole_molecule": {"held_by": "3 bonds between its Hf and the face's W, 7 bonds between its C and the face's W and 2 bonds between its N and the face's W", "shortest_distances_Å": {"its Hf to the face's W": 2.91, "its C to the face's W": 2.22, "its N to the face's W": 2.3}, "its_most_stretched_bond": "Hf–C, by 90%", "bader_charge_of_the_bound_molecule_e": -1.34, "binding_energy_eV": {"r²SCAN+rVV10": -4.46, "rev-vdW-DF2": -3.85, "optB88-vdW": -3.6, "spread": "0.86 eV (19%)"}, "vibrations": "calculated", "desorption": {"log10_prefactor_per_second_at_250_C": 22.3, "log10_rate_constant_per_second": {"r²SCAN+rVV10": [-31.5, -21.2, -14.2], "rev-vdW-DF2": [-24.2, -15.3, -9.3], "optB88-vdW": [-21.2, -12.9, -7.2], "spread": [10.3, 8.3, 7.0]}}}, "fastest_reaction_by_r²SCAN+rVV10_at_250_C": {"equation": "HfCp(NMe₂)₃ → C₁₁H₂₂HfN₃* + H*, by C–H scission", "doubts": ["Its top is the highest structure on the lowest way through all that DFT's search calculated, and may be no true saddle.", "Some of these results are doubtful; see the notes after them."], "sort": "scission of one of its C–H bonds", "lengths_at_its_top_Å": {"C–H, parting": 1.48}, "bader_charge_of_the_gas's_atoms_at_its_end_e": -2.16, "barrier_eV": {"r²SCAN+rVV10": 0.51, "rev-vdW-DF2": 0.52, "optB88-vdW": 0.62, "spread": "0.11 eV (22%)"}, "vibrations": "calculated", "log10_prefactor_per_second_at_250_C": 12.9, "notes_on_the_results": {"doubts": ["An approximate top stands in for its transition state, so its rate is rough.", "On its path the molecule comes near its periodic image, so the values include that contact."]}}, "log10_rate_of_the_fastest_reaction_per_site_per_second": {"r²SCAN+rVV10": [4.1, 4.1, 4.0], "rev-vdW-DF2": [4.1, 4.1, 4.0], "optB88-vdW": [4.1, 4.1, 4.0], "spread": [0.0, 0.0, 0.0]}, "other_reactions": [{"equation": "HfCp(NMe₂)₃ → Hf(C₅H₅)(NMe₂)₂* + NMe₂*", "doubts": ["Some of these results are doubtful; see the notes after them."], "notes_on_the_results": {"doubts": ["On its path the molecule comes near its periodic image, so the values include that contact.", "Its reaction energy is that of a lower form of the product, to which no way was calculated."]}}, {"equation": "HfCp(NMe₂)₃ → Hf(NMe₂)₃* + C₅H₅*", "no_result": "DFT followed it, but its top, its product or its rate was unsound, so its values are left out. As calculated it wasn't clearly faster than those that are given, though it might be."}], "notes_on_the_results": {"doubts": ["The bound molecule comes within 2.2 Å of its periodic image, so its energy includes that contact.", "The bound molecule has a bond far longer than in the gas (Hf–C, by 90%), so it's only loosely called whole. Its binding, and the barriers that count from it, are those of a molecule that has already opened or partly come apart."]}}, "Si₃N₄": {"cell": "1.16 nm², 105 atoms before the gas, 1×1 k-points and 510 eV", "doubts": ["Some of these results are doubtful; see the notes after them."], "whole_molecule": {"held_by": "1 hydrogen bond between its N and the face's H", "shortest_distances_Å": {"its N to the face's H": 2.15}, "bader_charge_of_the_bound_molecule_e": 0.0, "binding_energy_eV": {"r²SCAN+rVV10": -1.09, "rev-vdW-DF2": -0.96, "optB88-vdW": -1.28, "HSE06-D3(BJ)": -1.22, "ωB97M-V": -1.21, "spread": "0.32 eV (29%)"}, "vibrations": "calculated", "desorption": {"log10_prefactor_per_second_at_250_C": 19.2, "log10_rate_constant_per_second": {"r²SCAN+rVV10": [7.5, 9.8, 11.3], "rev-vdW-DF2": [9.1, 11.1, 12.3], "optB88-vdW": [5.3, 8.0, 9.8], "HSE06-D3(BJ)": [6.1, 8.6, 10.3], "ωB97M-V": [6.1, 8.6, 10.3], "spread": [3.8, 3.1, 2.5]}}}, "fastest_reaction_by_r²SCAN+rVV10_at_250_C": {"equation": "N–H* + HfCp(NMe₂)₃ → N–Hf(C₅H₅)(NMe₂)₂* + HNMe₂", "sort": "exchange of its NMe₂ with the face's N–H", "lengths_at_its_top_Å": {"N–H, parting": 1.25, "H–N, forming": 1.35, "Hf–N, forming": 2.56}, "barrier_eV": {"r²SCAN+rVV10": 0.61, "rev-vdW-DF2": 0.66, "optB88-vdW": 0.67, "HSE06-D3(BJ)": 0.62, "ωB97M-V": 0.67, "spread": "0.06 eV (10%)"}, "reaction_energy_with_the_by_product_in_the_gas_eV": {"r²SCAN+rVV10": -0.83, "rev-vdW-DF2": -0.72, "optB88-vdW": -0.96, "HSE06-D3(BJ)": -1.06, "ωB97M-V": -1.0, "spread": "0.34 eV (41%)"}, "desorption_barrier_of_the_by_product_eV": {"r²SCAN+rVV10": 0.34, "rev-vdW-DF2": 0.2, "optB88-vdW": 0.33, "HSE06-D3(BJ)": 0.26, "ωB97M-V": 0.4, "spread": "0.20 eV (59%)"}, "vibrations": "calculated", "log10_prefactor_per_second_at_250_C": 11.1}, "log10_rate_of_the_fastest_reaction_per_site_per_second": {"r²SCAN+rVV10": [1.5, 0.4, -0.4], "rev-vdW-DF2": [-0.6, -1.3, -1.8], "optB88-vdW": [3.0, 1.6, 0.7], "HSE06-D3(BJ)": [2.8, 1.5, 0.6], "ωB97M-V": [2.2, 1.0, 0.2], "spread": [3.6, 2.9, 2.5]}, "other_reactions": [{"equation": "N–H* + HfCp(NMe₂)₃ → N–Hf(NMe₂)₃* + CpH", "doubts": ["Some of these results are doubtful; see the notes after them."], "r²SCAN+rVV10": {"reaction_energy_with_the_by_product_in_the_gas_eV": -0.12}, "notes_on_the_results": {"doubts": ["On its path the molecule comes near its periodic image, so the values include that contact."]}}, {"equation": "HfCp(NMe₂)₃ → HfC₁₁H₂₃N₃*, with new covalent bonds", "no_result": "DFT followed it, but its top, its product or its rate was unsound, so its values are left out. As calculated it wasn't clearly faster than those that are given, though it might be."}], "notes_on_the_results": {"doubts": ["The search for poses also met a reacted state at about -1.5 eV in r²SCAN+rVV10, below the bound molecule and every product on the surface that is given. No path to it is given, so the molecule may be held more firmly than these values and rates suggest."]}}}, "inhibitor_on_the_clean_surfaces": {"W(110)": {"cell": "1.13 nm², 64 atoms before the gas, 3×3 k-points and 510 eV", "whole_molecule": {"held_by": "6 bonds between its C and the face's W and 1 bond between its N and the face's W", "shortest_distances_Å": {"its C to the face's W": 2.19, "its N to the face's W": 2.21}, "its_most_stretched_bond": "C–C, by 9%", "bader_charge_of_the_bound_molecule_e": -1.1, "binding_energy_eV": {"r²SCAN+rVV10": -2.74, "rev-vdW-DF2": -2.37, "optB88-vdW": -2.19, "spread": "0.55 eV (20%)"}, "vibrations": "calculated", "desorption": {"log10_prefactor_per_second_at_250_C": 18.7, "log10_rate_constant_per_second": {"r²SCAN+rVV10": [-13.8, -7.6, -3.4], "rev-vdW-DF2": [-9.3, -4.0, -0.3], "optB88-vdW": [-7.2, -2.2, 1.1], "spread": [6.6, 5.4, 4.5]}}}, "fastest_reaction_by_r²SCAN+rVV10_at_250_C": {"equation": "pyrrole → C₄H₄N* + H*, by C–H scission", "doubts": ["Some of these results are doubtful; see the notes after them."], "sort": "scission of one of its C–H bonds", "lengths_at_its_top_Å": {"C–H, parting": 1.55}, "bader_charge_of_the_gas's_atoms_at_its_end_e": -1.67, "barrier_eV": {"r²SCAN+rVV10": 0.87, "rev-vdW-DF2": 0.87, "optB88-vdW": 0.93, "spread": "0.06 eV (7%)"}, "top_eV": {"r²SCAN+rVV10": -1.87, "rev-vdW-DF2": -1.5, "optB88-vdW": -1.26, "spread": "0.61 eV (33%)"}, "vibrations": "calculated", "log10_prefactor_per_second_at_250_C": 13.7, "notes_on_the_results": {"doubts": ["By r²SCAN+rVV10 at 250 °C its H could return within a second, so its rate holds only if that H is carried off."]}}, "log10_rate_of_the_fastest_reaction_per_site_per_second": {"r²SCAN+rVV10": [4.9, 5.4, 5.4], "rev-vdW-DF2": [4.9, 5.4, 5.4], "optB88-vdW": [4.2, 5.3, 5.4], "spread": [0.7, 0.1, 0.0]}, "other_reactions": [{"equation": "pyrrole → NC₄H₄* + H*, by N–H scission"}]}, "Si₃N₄": {"cell": "1.16 nm², 105 atoms before the gas, 1×1 k-points and 510 eV", "whole_molecule": {"held_by": "1 hydrogen bond between its H and the face's N", "shortest_distances_Å": {"its H to the face's N": 2.07}, "bader_charge_of_the_bound_molecule_e": -0.03, "binding_energy_eV": {"r²SCAN+rVV10": -0.79, "rev-vdW-DF2": -0.72, "optB88-vdW": -0.82, "HSE06-D3(BJ)": -0.86, "ωB97M-V": -0.8, "spread": "0.14 eV (18%)"}, "vibrations": "calculated", "desorption": {"log10_prefactor_per_second_at_250_C": 16.2, "log10_rate_constant_per_second": {"r²SCAN+rVV10": [8.0, 9.6, 10.6], "rev-vdW-DF2": [8.8, 10.3, 11.2], "optB88-vdW": [7.7, 9.3, 10.4], "HSE06-D3(BJ)": [7.2, 8.9, 10.1], "ωB97M-V": [7.9, 9.5, 10.5], "spread": [1.6, 1.4, 1.1]}}}, "fastest_reaction_by_r²SCAN+rVV10_at_250_C": {"equation": "pyrrole → NC₄H₄* + H*, by N–H scission, opening one of the face's Si–N bonds", "doubts": ["Its top is the highest structure on the lowest way through all that DFT's search calculated, and may be no true saddle.", "Where a top has no imaginary vibration, its softest one is taken as the reaction's.", "Some of these results are doubtful; see the notes after them."], "sort": "scission of its N–H bond", "lengths_at_its_top_Å": {"N–H, parting": 2.75, "N–Si, parting": 1.87, "H–N, forming": 1.02, "N–Si, forming": 2.72}, "bader_charge_of_the_gas's_atoms_at_its_end_e": -0.45, "barrier_eV": {"r²SCAN+rVV10": 1.15, "rev-vdW-DF2": 1.14, "optB88-vdW": 1.16, "HSE06-D3(BJ)": 1.16, "ωB97M-V": 1.11, "spread": "0.05 eV (4%)"}, "top_eV": {"r²SCAN+rVV10": 0.35, "rev-vdW-DF2": 0.42, "optB88-vdW": 0.34, "HSE06-D3(BJ)": 0.3, "ωB97M-V": 0.31, "spread": "0.12 eV (34%)"}, "vibrations": "calculated", "notes_on_the_results": {"doubts": ["An approximate top stands in for its transition state, so its rate is rough. By r²SCAN+rVV10 at 250 °C its product mostly falls back, so its rate rests on the assumed further step, and would be higher if that is quicker.", "Its top has no imaginary vibration among the atoms that were moved, so it's very flat, or needs more of the face to move."]}}, "log10_rate_of_the_fastest_reaction_per_site_per_second": {"r²SCAN+rVV10": [-4.8, -5.9, -6.8], "rev-vdW-DF2": [-5.9, -7.0, -7.1], "optB88-vdW": [-4.5, -5.5, -6.2], "HSE06-D3(BJ)": [-4.5, -5.8, -6.6], "ωB97M-V": [-4.4, -5.7, -6.6], "spread": [1.5, 1.5, 0.9]}, "other_reactions": [{"equation": "NH₂* + pyrrole → NC₄H₄* + NH₃", "r²SCAN+rVV10": {"reaction_energy_with_the_by_product_in_the_gas_eV": -0.33}}]}}, "inhibitor_layers": {"W(110)": {"form": "a layer of C₄H₄N from pyrrole, held by C–W and N–W bonds (pyrrole → C₄H₄N* + ½ H₂)", "molecules_in_the_cell": 7, "molecules_per_nm2": 4.7, "height_Å": 4.0, "bonds_to_the_face": {"C–W": {"for_each_molecule": 5.0, "mean_Å": 2.38}, "N–W": {"for_each_molecule": 0.6, "mean_Å": 2.09}}, "share_of_the_face_hidden_from_above": 0.97, "widest_opening_from_above_Å": 0.9, "widest_opening_with_one_missing_Å": 3.0, "energy_of_adding_the_first_eV": {"r²SCAN+rVV10": -2.07, "rev-vdW-DF2": -1.82, "optB88-vdW": -1.7, "spread": "0.37 eV (18%)"}, "loss_by_H₂O": {"equation": "C₄H₄N* + H₂O → pyrrole + OH*", "doubts": ["Some of these results are doubtful; see the notes after them."], "top_eV": {"r²SCAN+rVV10": 0.21, "rev-vdW-DF2": 0.3, "optB88-vdW": 0.36, "spread": "0.15 eV (71%)"}, "reaction_energy_with_the_by_product_in_the_gas_eV": {"r²SCAN+rVV10": 0.47, "rev-vdW-DF2": 0.2, "optB88-vdW": -0.04, "spread": "0.51 eV (109%)"}, "vibrations": "calculated", "log10_rate_per_molecule_per_second": {"r²SCAN+rVV10": [-0.9, -0.3, -0.1], "rev-vdW-DF2": [-1.7, -1.1, -0.7], "optB88-vdW": [-2.4, -1.7, -1.2], "spread": [1.5, 1.4, 1.1]}, "notes_on_the_results": {"doubts": ["The layer is crowded, in that its weakest molecule gains 1.8 eV less than a lone one in r²SCAN+rVV10. Any one molecule's loss can relieve that, so a fast loss may only thin the layer."]}}, "notes_on_the_results": {"doubts": ["At 200 °C, with the inhibitor at 100 Pa and what it gives off at 0.1 Pa, this layer's free energy is about 0.3 eV a cell above that of a layer of 6 molecules, by r²SCAN+rVV10 and a lone molecule's thermal terms. So it would fill only with more of the inhibitor, or less of that gas."]}}, "Si₃N₄": {"form": "a layer of C₄H₄N and H from pyrrole, held by N–Si bonds, in which each molecule has opened one of the face's own bonds (pyrrole → C₄H₄N* + H*)", "doubts": ["Some of these results are doubtful; see the notes after them."], "molecules_in_the_cell": 2, "molecules_per_nm2": 1.7, "height_Å": 3.8, "bonds_to_the_face": {"N–Si": {"for_each_molecule": 1.0, "mean_Å": 1.76}}, "share_of_the_face_hidden_from_above": 0.4, "widest_opening_from_above_Å": 6.9, "widest_opening_with_one_missing_Å": 8.5, "face's_protons_left_in_the_cell": {"N–H": 17}, "energy_of_adding_the_first_eV": {"r²SCAN+rVV10": -2.04, "rev-vdW-DF2": -1.89, "optB88-vdW": -2.06, "HSE06-D3(BJ)": -1.98, "ωB97M-V": -2.02, "spread": "0.17 eV (8%)"}, "notes_on_the_results": {"doubts": ["By r²SCAN+rVV10 this form wouldn't be taken up in 100 s at 100 Pa and then stay for a second, between 100 and 300 °C, so the layer may not form.", "The layer that we call full hides 40% of the face, not counting the face's own groups, and has an opening 6.9 Å wide. One more molecule can be added, and only our criterion on its energy stops the layer there.", "Its first molecule's energy is -2.04 eV in r²SCAN+rVV10, where the separate calculation of its reactions on the clean face gave -0.69, at another site or in another pose or cell."]}}}, "precursor_on_a_full_layer": {"W(110)": {"cell": "1.48 nm², with 147 atoms in the slab and its layer, 2×2 k-points and a cutoff of 510 eV", "not_searched": ["The clean face's reaction HfCp(NMe₂)₃ → Hf(NMe₂)₃* + C₅H₅* wasn't searched here."], "whole_molecule": {"held_by": "no bond or hydrogen bond, going by distances", "shortest_distances_Å": {"its C to an inhibitor's H": 2.42}, "height_of_its_Hf_above_the_undisturbed_layer's_highest_heavy_atom_Å": 2.0, "bader_charge_of_the_bound_molecule_e": -0.01, "binding_energy_eV": {"r²SCAN+rVV10": -1.06, "rev-vdW-DF2": -0.93, "optB88-vdW": -1.26, "spread": "0.33 eV (31%)"}, "vibrations": "estimated", "desorption": {"log10_prefactor_per_second_at_250_C": 19.1, "log10_rate_constant_per_second": {"r²SCAN+rVV10": [7.8, 10.0, 11.4], "rev-vdW-DF2": [9.4, 11.2, 12.5], "optB88-vdW": [5.4, 8.0, 9.8], "spread": [4.0, 3.2, 2.7]}}}, "fastest_reaction_by_r²SCAN+rVV10_at_250_C": {"equation": "[C₄H₃N]H* + HfCp(NMe₂)₃ → [C₄H₃N]Hf(C₅H₅)(NMe₂)₂* + HNMe₂, where the inhibitor's group is in square brackets", "doubts": ["Some of these results are doubtful; see the notes after them."], "sort": "an attack at the inhibitor's own N–H", "lengths_at_its_top_Å": {"N–H, parting": 1.74, "H–N, forming": 1.05, "Hf–N, forming": 3.25}, "barrier_eV": {"r²SCAN+rVV10": 1.63, "rev-vdW-DF2": 1.57, "optB88-vdW": 1.49, "spread": "0.14 eV (9%)"}, "top_eV": {"r²SCAN+rVV10": 0.57, "rev-vdW-DF2": 0.64, "optB88-vdW": 0.23, "spread": "0.41 eV (72%)"}, "reaction_energy_with_the_by_product_in_the_gas_eV": {"r²SCAN+rVV10": 0.47, "rev-vdW-DF2": 0.52, "optB88-vdW": 0.18, "spread": "0.34 eV (72%)"}, "vibrations": "estimated", "log10_prefactor_per_second_at_250_C": 10.8, "notes_on_the_results": {"doubts": ["Its saddle wasn't followed down to the reactants and the products."]}}, "log10_rate_of_the_fastest_reaction_per_site_per_second": {"r²SCAN+rVV10": [-10.8, -9.6, -8.8], "rev-vdW-DF2": [-11.7, -10.3, -9.4], "optB88-vdW": [-6.7, -6.3, -6.0], "spread": [5.0, 4.0, 3.4]}, "other_reactions": [{"equation": "HfCp(NMe₂)₃ → C₁₁H₂₂HfN₃* + H*, by C–H scission", "doubts": ["Some of these results are doubtful; see the notes after them."], "r²SCAN+rVV10": {"reaction_energy_eV": -0.18}, "notes_on_the_results": {"doubts": ["Its product has a HfC₁₁H₂₂N₃ with no bond to the face or the layer. Whether that would stay wasn't calculated."]}}]}, "Si₃N₄": "It wasn't calculated, since this layer isn't shown to stay at any of these temperatures, by any of the methods."}, "precursor_on_a_layer_with_one_molecule_missing": {"W(110)": {"cell": "1.48 nm², with 138 atoms in the slab and its layer, 2×2 k-points and a cutoff of 510 eV", "not_searched": ["The clean face's reaction HfCp(NMe₂)₃ → Hf(NMe₂)₃* + C₅H₅* wasn't searched here."], "whole_molecule": {"held_by": "hydrogen bonding of its N to an inhibitor's H", "shortest_distances_Å": {"its N to an inhibitor's H": 2.28}, "height_of_its_Hf_above_the_undisturbed_layer's_highest_heavy_atom_Å": 1.3, "bader_charge_of_the_bound_molecule_e": 0.0, "binding_energy_eV": {"r²SCAN+rVV10": -1.19, "rev-vdW-DF2": -0.97, "optB88-vdW": -1.32, "spread": "0.35 eV (29%)"}, "vibrations": "estimated", "desorption": {"log10_prefactor_per_second_at_250_C": 19.1, "log10_rate_constant_per_second": {"r²SCAN+rVV10": [6.3, 8.8, 10.4], "rev-vdW-DF2": [8.8, 10.8, 12.1], "optB88-vdW": [4.7, 7.5, 9.3], "spread": [4.1, 3.3, 2.8]}}}, "fastest_reaction_by_r²SCAN+rVV10_at_250_C": {"equation": "HfCp(NMe₂)₃ → C₁₁H₂₂HfN₃* + H*, by C–H scission", "doubts": ["Some of these results are doubtful; see the notes after them."], "sort": "scission of one of its C–H bonds", "lengths_at_its_top_Å": {"C–H, parting": 1.83}, "barrier_eV": {"r²SCAN+rVV10": 0.96, "rev-vdW-DF2": 0.93, "optB88-vdW": 1.0, "spread": "0.07 eV (7%)"}, "top_eV": {"r²SCAN+rVV10": -0.23, "rev-vdW-DF2": -0.04, "optB88-vdW": -0.32, "spread": "0.28 eV (122%)"}, "reaction_energy_eV": {"r²SCAN+rVV10": -0.45, "rev-vdW-DF2": -0.22, "optB88-vdW": -0.52, "spread": "0.30 eV (67%)"}, "vibrations": "estimated", "log10_prefactor_per_second_at_250_C": 10.9, "notes_on_the_results": {"doubts": ["By r²SCAN+rVV10 at 250 °C its H could return within a second, so its rate holds only if that H is carried off.", "Its product has a HfC₁₁H₂₂N₃ with no bond to the face or the layer. Whether that would stay wasn't calculated."]}}, "log10_rate_of_the_fastest_reaction_per_site_per_second": {"r²SCAN+rVV10": [-0.1, -0.9, -1.5], "rev-vdW-DF2": [-2.3, -2.7, -3.0], "optB88-vdW": [0.9, 0.0, -0.7], "spread": [3.2, 2.7, 2.3]}}, "Si₃N₄": "It wasn't calculated, since this layer isn't shown to stay at any of these temperatures, by any of the methods."}, "comparison": {"about": "These are calculated steps on ideal slabs, and no forecast of whether or where a film grows, even where the methods agree. A rule that we built on such steps called 22 of 50 published cases of selective deposition rightly (44%), where always saying “no selectivity” gets 25. What follows comes from the same states as the rates above. The precursor's uptake is how often an empty site gains it for at least a second. Where the bound molecule stays that long, every collision is assumed to count, less any that a calculated saddle before that state turns back. Otherwise it's the collisions times the chance of its likeliest reaction that leaves its central atom there. It has a range where a product can fall back or carry that atom off, or where the whole molecule, if it ignored its neighbours, would fill most sites but leaves within a second, as the further step that uses that state up takes a second or no time. Where r²SCAN+rVV10 has a by-product leave within that second, its calculated exit is the further step, and gives no range. By our own criterion the inhibitor stays where a lone molecule takes the layer's form within 100 s at 100 Pa, and then can't return to the gas within a second. A form that loses an H to a metal, or an acidic one to a bare metallic nitride's N or a metal's adsorbed O (whose hop to the metal is assumed), stays instead unless it's over 0.2 eV uphill in free energy, with that H adsorbed or gone as H₂ at 0.1 Pa, and always where we lack the H's energy. The layer is then taken to be complete, unless heat removes one of its molecules, or takes one over the top of a scission on a metal (other than a β hydrogen's), within a second, which may only thin it, and the precursor then has no rate. Nor has it where a form that wouldn't last crosses such a top, or loses one of two fragments other than H, sooner than it returns to the gas. Otherwise, where no form stays the surface is taken to be clean, though a few molecules may still break there, and where only another form does, whose layer wasn't calculated, the precursor has no rate. A layer is full by our own cut-off on what a further molecule gains, and a missing molecule's site is as it was before the inhibitor came. Further bonds, cross-links and reactions of a molecule's leftover ligands are left out, and only a few sorts of loss were searched. A form that has given off a by-product is assumed not to return, though on a hydroxylated oxide it might, by taking a neighbouring OH's proton.", "the_inhibitor's_fate": {"W(110)": {"note": "These leave out its decomposition, which has no calculated rate.", "r²SCAN+rVV10": ["stays but may not fill its layer", "stays but may not fill its layer", "stays but may not fill its layer"], "rev-vdW-DF2": ["stays but may not fill its layer", "stays but may not fill its layer", "stays but may not fill its layer"], "optB88-vdW": ["stays unless it decomposes", "stays but may not fill its layer", "stays but may not fill its layer"]}, "Si₃N₄": {"r²SCAN+rVV10": ["doesn't stay by the paths that were found", "doesn't stay by the paths that were found", "doesn't stay by the paths that were found"], "rev-vdW-DF2": ["doesn't stay by the paths that were found", "doesn't stay by the paths that were found", "doesn't stay by the paths that were found"], "optB88-vdW": ["doesn't stay by the paths that were found", "doesn't stay by the paths that were found", "doesn't stay by the paths that were found"], "HSE06-D3(BJ)": ["doesn't stay by the paths that were found", "doesn't stay by the paths that were found", "doesn't stay by the paths that were found"], "ωB97M-V": ["doesn't stay by the paths that were found", "doesn't stay by the paths that were found", "doesn't stay by the paths that were found"]}}, "log10_of_the_precursor's_uptake_on_W(110)_over_that_on_Si₃N₄": {"without the inhibitor": {"r²SCAN+rVV10": [2.6, 3.7, 4.4], "rev-vdW-DF2": [4.7, 5.4, 5.8], "optB88-vdW": [1.1, 2.4, 3.3], "spread": [3.6, 3.0, 2.5]}}, "at_250_C": {"the inhibitor": "By r²SCAN+rVV10, on W(110) the inhibitor stays but may not fill its layer, and on Si₃N₄ it doesn't stay by the paths that were found. On W(110) H₂O removes a better-held molecule of the layer in about 10^0 s (C₄H₄N* + H₂O → pyrrole + OH*, +0.5 eV), which may only thin it, as it's crowded. What that leaves can differ from the calculated gap. On W(110) the full layer's free energy is about 0.4 eV a cell above that of 4 of its 7 molecules, with its by-product at 0.1 Pa, so it may not fill. On W(110) no rate is given for the layer's loss by heat. On Si₃N₄ the inhibitor's own barrier is rough, as its top is no saddle.", "without the inhibitor": "By r²SCAN+rVV10, on W(110) the precursor binds by 4.5 eV and stays, and is assumed to be taken up at every collision, which is an upper limit, as any barrier on its way in is left out. On W(110) its bound state already has a bond far longer than in the gas, and so is partly reacted. On Si₃N₄ the precursor is taken up by reacting (N–H* + HfCp(NMe₂)₃ → N–Hf(C₅H₅)(NMe₂)₂* + HNMe₂), at about 10^0 s⁻¹. On Si₃N₄ a reaction whose path wasn't found could be faster. Its calculated uptake is at least tenfold faster on W(110) by all 3 methods. It's over 1 s⁻¹ on both by r²SCAN+rVV10 and optB88-vdW."}}, "run_times": {"about": "Measured hours of all the calculations that this pair draws on, most of which other records share. A card is a GPU.", "programs": ["dft", "dft", "PET-MAD-S 1.6.0", "simple-dftd3 1.7"], "r²SCAN+rVV10": {"core_hours": 1503.46, "card_hours": 0.26}, "rev-vdW-DF2": {"core_hours": 177.16}, "optB88-vdW": {"core_hours": 209.51}, "HSE06-D3(BJ)": {"core_hours": 2.9, "card_hours": 0.12}, "ωB97M-V": {"core_hours": 6.47, "card_hours": 0.21}, "searches, and other runs": {"core_hours": 502.49, "card_hours": 0.27}}}